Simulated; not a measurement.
{"material": "amorphous SiO₂/largely crystalline HfO₂ with an oxide layer of 75% Sc and 25% In", "family": "dipole layers between amorphous silica and largely crystalline hafnia", "design": {"dopant": "Sc", "codopant": "In", "share": 25}, "added_cations_1e14_per_cm2": {"In": 1.81, "Sc": 5.44}, "method": "Learned potentials made this structure. NEP89 quenched the two films, and PET-MAD relaxed them, and then, with every mass set to 25 u, melted the middle of the stack at 5000 K, held it at 3200 K for 4.5 ps, cooled it to 1400 K in 9 ps and then to 100 K, and relaxed it. r²SCAN at 500 eV (PAW, Γ point, dipole correction) then relaxed it for up to 12 steps, towards 0.12 eV/Å. Atoms tagged 0 stayed where the potentials put them, and those tagged 2 moved as one body. The undoped stacks' and crystalline oxides' values were calculated beforehand in the DFT code, with the same PAW files. A threshold shift is the vacuum step of a blank, which is the same stack with a layer of HfO₂, less this stack's.", "check_against_measurements": "This method missed its check: for six elements, differences between mean shifts were 0.32 V off, where 0.25 was allowed and predicting no change gives 0.44. That supports a large change's direction, and not its size. The other quantities are unchecked. No measured shift was compared for In. Measured with Sc alone, in other stacks: −0.05 V for a whole film of its oxide, with fixed charge taken out (Adachi et al., ECS Transactions 11(4), 157, 2007).", "limits": "There is no silicon channel, gate metal or fixed charge, and the layer was put at the interface by hand. The potentials have no explicit long-range electrostatics. PET-MAD's energies favour large dipoles more than r²SCAN's do, so it probably exaggerates differences between layers. The slab's free faces can set its gap. The melt's height is fixed by an assumed volume for each oxide, which the added thickness mostly repeats.", "note": "This is one small glass. Its step scatters from glass to glass by 0.6 to 1.2 V, depending on the layer, so only the mean of many is a prediction. A state's shares are as the DFT code divides it among the atoms, and another division would give other shares.", "zero_of_the_shifts": "The blank only adds HfO₂ to HfO₂, which should shift nothing, yet its vacuum step lies 0.26 ± 0.05 V from that of the stack with no layer, for an unknown cause. So the zero of these shifts is unsure by about that much, and those from the blank were mostly more negative than the measured ones. This layer's mean shift is negative from the blank and positive from the stack with no layer, so the calculation doesn't show which way it moves a threshold.", "threshold_shift_of_all_cells_V": {"mean": -0.006, "standard_error": 0.071, "cells": 124, "mean_from_the_stack_with_no_layer": 0.261}, "r2SCAN": {"vacuum_step_hafnia_less_silica_eV": -0.98, "slab_gap_eV": 3.764, "highest_filled_state_shares": {"O": 0.94, "Si": 0.0, "Hf": 0.06, "In": 0.0, "Sc": 0.0}, "lowest_empty_state_shares": {"O": 0.52, "Si": 0.05, "Hf": 0.08, "In": 0.24, "Sc": 0.11}, "threshold_shift_V": -0.402, "largest_force_left_eV_per_angstrom": 0.09, "dopants": {"In": {"effective_coordination_number": 5.27, "oxygen_bond_angstrom": 2.144, "share_of_its_oxygens_on_Si": 0.78, "share_of_its_oxygens_on_Hf": 0.33}, "Sc": {"effective_coordination_number": 4.28, "oxygen_bond_angstrom": 2.039, "share_of_its_oxygens_on_Si": 0.54, "share_of_its_oxygens_on_Hf": 0.5}}, "Si_O_Si_bridges": 39, "oxygens_on_one_Si": 18, "O_O_bonds": 0}, "structure_from_the_learned_potentials": {"cell_angstrom": [10.5, 10.5, 29.0], "elements": "O O O O O O O O Si O Si O O O Si O Si O O Si O Si O O Si Si Si O O O Si O O O Si O Si O O O Si O O O O O O O O Si Si Si Si O Si O O O O Si O O Si O Si O Si O O O Si Si Hf O O Hf Hf O O O O Hf O O O O O Hf O Hf O O O O Hf O O Hf O Hf O Hf O O O O O O Hf O O O O Hf Hf Hf O Hf O O Hf O O O Hf O Hf O O O Hf Hf O O Hf O Hf O O O Hf O Hf O In O O Sc O O O O O O Sc Sc Sc O O Sc O In O Sc", "tags": "00101010110110110010100000011110010101010110100010100010111100111010101121212222121221211112112121121212221122221211212211212212212211211112121111111111111111111111", "positions_angstrom": [[5.346, 7.885, 5.673], [6.791, 5.822, 6.074], [8.5, 1.619, 10.402], [0.037, 2.566, 6.889], [8.156, 5.114, 13.299], [3.437, 4.273, 8.308], [5.549, 5.829, 17.754], [1.665, 0.792, 5.921], [2.531, 8.279, 10.472], [9.535, 9.797, 9.713], [1.586, 2.216, 6.683], [7.237, 4.877, 9.986], [1.632, 9.641, 10.48], [2.336, 8.826, 7.42], [8.152, 0.229, 9.637], [9.865, 5.004, 10.03], [7.77, 0.373, 6.522], [4.191, 5.452, 6.05], [5.679, 3.332, 11.965], [1.474, 7.513, 7.896], [5.71, 0.47, 14.765], [8.383, 5.905, 6.343], [7.542, 0.557, 8.118], [5.347, 9.317, 7.87], [9.937, 8.491, 6.133], [5.214, 8.133, 8.984], [2.143, 9.734, 6.059], [8.063, 7.44, 11.817], [2.809, 7.73, 11.967], [3.948, 8.591, 9.831], [2.142, 4.813, 13.248], [5.153, 6.782, 8.069], [8.458, 3.424, 8.209], [1.598, 3.539, 9.969], [2.932, 2.97, 9.123], [4.029, 1.362, 12.794], [5.375, 6.476, 6.472], [8.35, 1.589, 13.127], [8.534, 5.994, 7.969], [0.038, 8.415, 12.036], [9.028, 3.075, 6.711], [3.339, 1.029, 15.437], [5.712, 5.693, 13.532], [8.937, 9.77, 6.223], [5.852, 8.609, 12.539], [9.098, 7.178, 5.597], [3.725, 9.862, 5.618], [1.899, 6.135, 7.116], [7.184, 9.938, 10.682], [8.52, 4.809, 9.079], [6.147, 6.941, 16.66], [2.922, 4.879, 6.877], [5.168, 9.394, 6.241], [10.449, 7.977, 7.588], [9.28, 1.708, 11.849], [0.84, 8.941, 5.354], [6.331, 7.684, 10.034], [10.138, 3.086, 11.788], [10.41, 0.528, 11.848], [0.444, 4.147, 10.891], [6.382, 10.398, 5.808], [2.355, 1.893, 8.07], [0.08, 9.691, 10.972], [3.876, 2.411, 10.306], [4.2, 0.45, 14.125], [8.192, 1.866, 6.014], [4.22, 2.713, 11.894], [2.261, 3.598, 6.086], [1.74, 7.244, 9.478], [8.988, 4.465, 5.859], [6.893, 8.467, 11.349], [6.952, 5.046, 14.404], [3.881, 2.487, 23.22], [1.876, 8.036, 15.649], [2.592, 4.24, 23.59], [8.056, 7.817, 19.072], [1.216, 4.239, 22.121], [0.094, 9.489, 21.824], [7.873, 5.982, 21.63], [7.868, 9.484, 21.629], [2.343, 9.412, 18.34], [3.878, 9.487, 23.221], [2.775, 6.157, 13.979], [5.347, 5.988, 21.823], [5.032, 7.737, 23.642], [8.084, 3.196, 17.879], [2.62, 9.487, 21.638], [10.036, 3.19, 17.384], [4.884, 7.519, 15.834], [10.203, 8.841, 15.812], [9.926, 1.795, 18.836], [7.838, 7.736, 23.582], [0.942, 4.269, 19.741], [4.807, 9.648, 17.876], [1.215, 7.74, 22.122], [9.037, 6.152, 19.156], [2.587, 0.737, 23.592], [3.827, 9.634, 19.606], [2.203, 6.266, 17.501], [3.884, 5.987, 23.218], [6.453, 1.002, 19.911], [6.467, 4.239, 22.116], [10.225, 7.939, 17.642], [10.278, 7.74, 23.646], [5.034, 4.238, 23.643], [2.59, 7.74, 23.594], [6.179, 4.328, 19.99], [0.783, 10.195, 14.528], [9.126, 9.487, 23.213], [2.623, 5.991, 21.637], [0.096, 2.49, 21.824], [5.342, 9.49, 21.826], [1.389, 4.263, 14.579], [9.128, 2.488, 23.214], [0.475, 6.142, 18.886], [0.422, 9.622, 19.015], [5.03, 0.739, 23.645], [1.259, 1.146, 15.825], [7.836, 0.74, 23.578], [10.276, 0.738, 23.642], [8.073, 1.109, 18.706], [1.601, 2.472, 17.457], [7.839, 4.241, 23.591], [3.641, 4.018, 19.511], [6.459, 0.739, 22.113], [7.87, 2.496, 21.63], [5.152, 2.624, 19.601], [0.099, 5.99, 21.829], [10.281, 4.237, 23.644], [1.289, 0.667, 20.048], [1.213, 0.739, 22.12], [9.128, 5.986, 23.216], [7.29, 0.764, 16.932], [5.341, 2.584, 17.614], [6.462, 7.739, 22.112], [8.835, 9.737, 19.103], [4.749, 5.869, 19.707], [6.347, 7.458, 20.008], [7.151, 7.96, 17.35], [2.622, 2.485, 21.638], [1.274, 5.999, 15.693], [5.344, 2.49, 21.825], [1.981, 2.527, 19.43], [3.813, 7.578, 19.34], [4.555, 7.487, 13.616], [10.34, 7.062, 14.549], [8.585, 9.562, 15.078], [6.57, 4.04, 17.038], [0.856, 7.832, 19.976], [10.473, 5.118, 17.017], [0.379, 10.376, 17.06], [0.971, 5.228, 12.087], [3.643, 9.439, 13.904], [3.137, 3.81, 12.492], [5.252, 0.714, 16.772], [7.817, 0.814, 14.839], [3.254, 7.981, 17.191], [6.733, 3.607, 15.108], [10.003, 2.144, 15.73], [9.58, 6.653, 12.678], [3.696, 1.23, 19.46], [1.706, 8.66, 13.483], [7.128, 5.958, 15.772], [6.668, 4.964, 11.76]]}, "structure_after_r2SCAN": {"cell_angstrom": [10.5, 10.5, 29.0], "elements": "O O O O O O O O Si O Si O O O Si O Si O O Si O Si O O Si Si Si O O O Si O O O Si O Si O O O Si O O O O O O O O Si Si Si Si O Si O O O O Si O O Si O Si O Si O O O Si Si Hf O O Hf Hf O O O O Hf O O O O O Hf O Hf O O O O Hf O O Hf O Hf O Hf O O O O O O Hf O O O O Hf Hf Hf O Hf O O Hf O O O Hf O Hf O O O Hf Hf O O Hf O Hf O O O Hf O Hf O In O O Sc O O O O O O Sc Sc Sc O O Sc O In O Sc", "tags": "00101010110110110010100000011110010101010110100010100010111100111010101121212222121221211112112121121212221122221211212211212212212211211112121111111111111111111111", "positions_angstrom": [[5.346, 7.885, 5.673], [6.791, 5.822, 6.074], [8.448, 1.678, 10.346], [0.037, 2.566, 6.889], [7.983, 5.384, 13.226], [3.437, 4.273, 8.308], [5.236, 6.251, 17.597], [1.665, 0.792, 5.921], [2.5, 8.384, 10.431], [9.487, 9.846, 9.648], [1.586, 2.216, 6.683], [7.292, 4.881, 10.036], [1.593, 9.743, 10.387], [2.336, 8.826, 7.42], [8.123, 0.282, 9.609], [9.901, 5.04, 9.933], [7.77, 0.373, 6.522], [4.191, 5.452, 6.05], [5.533, 3.852, 11.868], [1.474, 7.513, 7.896], [5.562, 0.818, 14.786], [8.383, 5.905, 6.343], [7.542, 0.557, 8.118], [5.347, 9.317, 7.87], [9.937, 8.491, 6.133], [5.214, 8.133, 8.984], [2.143, 9.734, 6.059], [7.995, 7.584, 11.773], [2.742, 7.931, 11.965], [3.927, 8.636, 9.783], [2.005, 4.955, 13.236], [5.153, 6.782, 8.069], [8.458, 3.424, 8.209], [1.594, 3.559, 9.958], [2.932, 2.97, 9.123], [4.115, 1.657, 12.734], [5.375, 6.476, 6.472], [8.238, 1.747, 13.007], [8.534, 5.994, 7.969], [-0.008, 8.538, 11.959], [9.028, 3.075, 6.711], [3.095, 1.38, 15.272], [5.532, 5.985, 13.466], [8.937, 9.77, 6.223], [5.796, 8.802, 12.552], [9.098, 7.178, 5.597], [3.725, 9.862, 5.618], [1.899, 6.135, 7.116], [7.085, 9.972, 10.555], [8.52, 4.809, 9.079], [5.901, 7.312, 16.503], [2.922, 4.879, 6.877], [5.168, 9.394, 6.241], [10.449, 7.977, 7.588], [9.224, 1.819, 11.779], [0.84, 8.941, 5.354], [6.188, 7.62, 10.168], [10.122, 3.17, 11.752], [10.35, 0.63, 11.75], [0.441, 4.216, 10.85], [6.382, 10.398, 5.808], [2.355, 1.893, 8.07], [0.039, 9.789, 10.888], [3.902, 2.509, 10.303], [4.089, 0.78, 14.081], [8.192, 1.866, 6.014], [4.198, 3.007, 11.852], [2.261, 3.598, 6.086], [1.73, 7.289, 9.484], [8.988, 4.465, 5.859], [6.806, 8.597, 11.364], [6.762, 5.308, 14.306], [3.526, 2.876, 22.975], [1.688, 8.363, 15.446], [2.237, 4.629, 23.345], [7.741, 8.37, 18.89], [0.861, 4.628, 21.876], [-0.261, 9.878, 21.579], [7.518, 6.371, 21.385], [7.513, 9.873, 21.384], [2.114, 9.794, 18.184], [3.523, 9.876, 22.976], [2.616, 6.306, 13.953], [4.992, 6.377, 21.578], [4.677, 8.126, 23.396], [7.809, 3.662, 17.76], [2.265, 9.876, 21.393], [9.672, 3.623, 17.02], [4.635, 7.884, 15.683], [9.986, 9.22, 15.61], [9.756, 2.472, 18.67], [7.483, 8.125, 23.337], [0.6, 4.708, 19.609], [4.576, 9.97, 17.719], [0.86, 8.129, 21.877], [8.675, 6.677, 18.959], [2.232, 1.126, 23.347], [3.639, 10.024, 19.45], [1.911, 6.665, 17.371], [3.529, 6.376, 22.973], [6.043, 1.392, 19.679], [6.112, 4.628, 21.87], [9.94, 8.378, 17.452], [9.924, 8.129, 23.4], [4.679, 4.627, 23.398], [2.235, 8.129, 23.349], [5.79, 4.679, 19.752], [0.579, 10.556, 14.327], [8.772, 9.876, 22.968], [2.269, 6.38, 21.392], [-0.259, 2.878, 21.579], [4.988, 9.878, 21.58], [1.174, 4.445, 14.542], [8.773, 2.877, 22.969], [0.101, 6.512, 18.714], [0.182, 9.928, 18.765], [4.675, 1.127, 23.4], [1.013, 1.567, 15.576], [7.482, 1.129, 23.333], [9.922, 1.127, 23.397], [7.848, 1.681, 18.727], [1.24, 2.95, 17.156], [7.484, 4.629, 23.346], [3.246, 4.478, 19.258], [6.105, 1.128, 21.868], [7.515, 2.885, 21.385], [4.628, 3.017, 19.41], [-0.256, 6.379, 21.584], [9.926, 4.626, 23.399], [0.837, 1.026, 19.827], [0.858, 1.128, 21.875], [8.773, 6.375, 22.971], [7.126, 1.234, 16.965], [5.001, 2.993, 17.452], [6.107, 8.128, 21.867], [8.614, 10.297, 18.936], [4.34, 6.216, 19.5], [6.048, 7.972, 19.791], [6.894, 8.372, 17.139], [2.267, 2.874, 21.393], [1.104, 6.324, 15.556], [4.989, 2.878, 21.58], [1.386, 2.863, 19.158], [3.514, 7.98, 19.185], [4.365, 7.752, 13.546], [10.105, 7.332, 14.469], [8.366, 9.997, 15.022], [6.245, 4.449, 16.971], [0.577, 8.181, 19.761], [10.174, 5.534, 16.826], [0.201, 10.79, 16.839], [0.885, 5.354, 12.026], [3.542, 9.784, 13.772], [2.985, 3.945, 12.478], [5.127, 1.081, 16.741], [7.703, 1.302, 14.825], [3.012, 8.38, 17.064], [6.594, 3.882, 15.051], [9.62, 2.426, 15.467], [9.516, 6.773, 12.638], [3.23, 1.585, 19.205], [1.612, 9.06, 13.368], [6.866, 6.26, 15.673], [6.507, 5.527, 11.602]]}, "run_times": ["melt and quench of 2 cells with the learned potential PET-MAD, 64 runs (164 atoms): 2,433 to 5,319 s each on 4 vCPUs (AMD EPYC, Intel Xeon).", "r²SCAN relaxation, 126 runs (164 atoms): 102 to 1,076 s each on 16 vCPUs (AMD EPYC, Intel Xeon).", "HSE06 single point, 4 runs (164 atoms): 652 to 1,494 s each on 16 vCPUs (AMD EPYC, Intel Xeon)."]}